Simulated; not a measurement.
{"material": "amorphous Al₅₁Ti₃₆Hf₁₃ oxide", "family": "amorphous high-κ oxides", "design": {"base": "Al", "second": "Hf", "second_percent": 13, "third": "Ti", "third_percent": 36, "fourth": null, "fourth_percent": 0, "nitrogen": 0}, "nominal_atomic_percent": {"Al": 18.58, "Hf": 4.74, "O": 63.57, "Ti": 13.11}, "method": "One cell of this glass, which learned potentials quenched from the melt and DFT then relaxed. One cell's values scatter about the glass's. Springs kept the hot anions from pairing. So fast a quench leaves more disorder than a real glass has, and the composition may really crystallise or unmix. VASP then calculated the cells in r²SCAN+rVV10 at one k-point, without spin. A cell counts as relaxed if no force is over 0.15 eV/Å. A learned potential proposes how the ions follow a strain or a field, and directions in which it slides are pinned. That can leave one cell's modulus a fifth too high. The moduli are Voigt's averages, an upper bound. Neighbours are counted within 1.32 times the cation's usual distance to its three nearest anions, and their means are over the cations. The mean bond length averages each kind of bond's median. The formation energy is from the elements' crystals and molecules, whose runs had their own cutoff and k-meshes, with no correction. The electrons' responses are plain r²SCAN's. The spectrum is of independent electrons on a finer mesh, with the empty bands raised by HSE06's shift. Tauc's line is fitted where α is 30,000 to 200,000 per cm, and no gap is given where it ends well below the cells' lowest transitions. The index is at 633 nm, from ε∞ in a finite field, with that spectrum's dispersion.", "check_against_measurements": {"summary": "Against measurements on dense films and bulk glasses of oxides and oxynitrides, this method's mean error, and its root-mean-square error in a change, were: density 1% low and 5% (45 cases); Young's modulus 18% low and 21% (29 cases); index 1% high and 3% (34 cases); dielectric constant κ 3% low and 37% (76 cases); Tauc gap 13% low and 23% (31 cases, and 1 with no value). Over amorphous materials of all sorts, they were 1% high and 2% for 50 bond lengths, and 1% high and 13% for 53 coordination numbers. No formation energy or thermal conductivity was compared.", "properties": {"density": {"bar": "met", "least_change_taken_as_resolved": "12%"}, "Young's modulus": {"bar": "missed, with an error in a change of 21% (23% among films), against a bar of 11% and 64% for predicting no change", "least_change_taken_as_resolved": "26%"}, "refractive index": {"bar": "missed, with an error in a change of 4.1% among films, against a bar of 3.5% and 19% for predicting no change", "least_change_taken_as_resolved": "7%"}, "dielectric constant κ": {"bar": "missed, with an error in a change of 37% (45% among films), against a bar of 15% and 90% for predicting no change", "least_change_taken_as_resolved": "57%"}, "Tauc gap": {"bar": "missed, with an error in a change of 23%, against a bar of 9% and 39% for predicting no change", "least_change_taken_as_resolved": "26%"}, "mean bond length": {"bar": "missed, with an error in a change of 2.7% among films, against a bar of 2% and 22% for predicting no change", "least_change_taken_as_resolved": "4%"}, "mean coordination number": {"bar": "missed, with an error in a change of 13% (15% among films), against a bar of 10% and 69% for predicting no change", "least_change_taken_as_resolved": "17%"}}}, "atoms_in_the_cell": {"Al": 18, "Hf": 4, "O": 61, "Ti": 13}, "density_g_per_cm3": 4.414, "youngs_modulus_gpa": 137.631, "mean_coordination": 5.257, "mean_bond_length_angstrom": 1.899, "formation_energy_ev_per_atom": -3.308, "bulk_modulus_gpa": 113.387, "shear_modulus_gpa": 53.029, "failures": [], "structure_from_the_learned_potential": {"cubic_cell_side_angstrom": 10.158, "positions_angstrom": {"Al": [[1.675, 5.013, 0.56], [0.303, 3.405, 8.207], [5.645, 1.413, 5.552], [0.781, 9.014, 6.621], [2.64, 7.377, 2.717], [7.3, 3.483, 3.394], [3.637, 9.55, 5.364], [9.418, 6.964, 10.145], [0.585, 0.755, 3.63], [2.33, 3.128, 3.119], [10.067, 0.374, 8.866], [2.497, 9.813, 10.001], [2.957, 7.978, 7.844], [3.223, 4.929, 8.147], [4.247, 6.602, 5.425], [2.744, 4.059, 5.549], [4.943, 0.384, 8.591], [0.317, 6.2, 7.276]], "Hf": [[9.563, 3.101, 1.35], [4.536, 7.323, 0.28], [7.609, 8.439, 8.316], [7.178, 6.526, 2.039]], "O": [[7.608, 0.3, 1.465], [2.744, 3.943, 9.646], [7.212, 0.95, 6.274], [5.828, 7.904, 1.759], [1.255, 3.629, 4.666], [1.99, 0.024, 5.853], [7.673, 4.064, 5.124], [1.824, 9.396, 8.216], [2.778, 1.048, 1.053], [1.103, 6.757, 3.325], [4.084, 9.003, 9.166], [4.783, 0.321, 4.358], [5.305, 1.845, 9.769], [9.237, 6.864, 8.32], [7.589, 9.441, 4.004], [7.552, 8.089, 6.358], [5.048, 0.301, 1.84], [4.972, 4.61, 8.549], [1.489, 7.414, 6.884], [1.304, 4.771, 7.642], [9.272, 3.281, 6.872], [6.217, 7.17, 9.065], [8.17, 6.62, 3.872], [5.637, 2.983, 6.335], [6.243, 4.861, 3.009], [9.921, 8.598, 5.217], [7.275, 3.286, 8.899], [3.869, 6.445, 3.706], [2.922, 2.878, 6.803], [0.742, 9.967, 0.184], [8.987, 1.457, 9.81], [9.673, 5.706, 5.749], [8.874, 8.762, 9.848], [8.105, 5.776, 0.422], [1.298, 3.866, 1.904], [0.102, 3.938, 9.843], [0.846, 1.72, 8.099], [3.425, 5.411, 6.382], [0.352, 9.329, 2.855], [8.941, 7.797, 1.826], [3.883, 3.29, 1.837], [3.005, 8.623, 1.315], [2.245, 1.39, 3.484], [9.972, 1.377, 2.146], [5.532, 5.528, 0.788], [9.622, 1.154, 4.9], [5.913, 6.289, 5.285], [0.861, 6.498, 0.302], [2.996, 8.841, 3.796], [3.647, 3.925, 4.052], [4.443, 0.525, 6.81], [3.153, 6.008, 1.448], [6.569, 1.939, 3.828], [3.953, 8.096, 6.323], [9.061, 3.833, 3.205], [6.665, 10.154, 8.819], [7.46, 2.917, 1.413], [9.432, 9.731, 7.404], [3.232, 1.142, 8.933], [7.253, 5.283, 7.358], [3.282, 6.59, 8.863]], "Ti": [[9.404, 9.726, 1.33], [7.563, 6.354, 5.691], [4.444, 4.965, 2.573], [7.228, 3.458, 6.945], [6.522, 0.297, 2.951], [9.803, 7.662, 3.61], [3.468, 0.077, 2.582], [7.19, 1.781, 10.128], [3.678, 2.474, 0.212], [6.481, 5.155, 9.193], [8.465, 10.047, 5.547], [9.611, 3.989, 5.132], [2.475, 1.247, 7.264]]}}, "structure_relaxed_by_dft": {"cubic_cell_side_angstrom": 10.172, "positions_angstrom": {"Al": [[1.664, 5.011, 0.561], [0.31, 3.407, 8.21], [5.661, 1.406, 5.555], [0.773, 9.019, 6.634], [2.654, 7.385, 2.716], [7.304, 3.478, 3.383], [3.643, 9.556, 5.368], [9.428, 6.973, 10.168], [0.577, 0.763, 3.621], [2.333, 3.138, 3.119], [10.091, 0.389, 8.881], [2.503, 9.827, 10.018], [2.964, 7.993, 7.854], [3.235, 4.958, 8.169], [4.258, 6.596, 5.432], [2.728, 4.067, 5.556], [4.954, 0.39, 8.607], [0.314, 6.206, 7.292]], "Hf": [[9.563, 3.115, 1.346], [4.554, 7.346, 0.28], [7.628, 8.457, 8.338], [7.193, 6.532, 2.054]], "O": [[7.617, 0.299, 1.466], [2.755, 3.967, 9.661], [7.228, 0.952, 6.285], [5.859, 7.923, 1.754], [1.24, 3.642, 4.665], [1.995, 0.003, 5.867], [7.681, 4.045, 5.128], [1.844, 9.418, 8.227], [2.787, 1.047, 1.05], [1.114, 6.766, 3.333], [4.101, 9.025, 9.187], [4.777, 0.331, 4.371], [5.311, 1.846, 9.797], [9.251, 6.885, 8.338], [7.595, 9.461, 4.01], [7.567, 8.11, 6.373], [5.047, 0.302, 1.84], [4.982, 4.614, 8.56], [1.485, 7.424, 6.91], [1.314, 4.777, 7.651], [9.287, 3.291, 6.882], [6.223, 7.18, 9.064], [8.176, 6.647, 3.894], [5.645, 2.977, 6.348], [6.254, 4.864, 3.011], [9.927, 8.601, 5.232], [7.289, 3.287, 8.914], [3.898, 6.47, 3.705], [2.912, 2.847, 6.768], [0.743, 9.977, 0.179], [9.002, 1.457, 9.828], [9.671, 5.715, 5.772], [8.866, 8.764, 9.888], [8.117, 5.785, 0.426], [1.294, 3.863, 1.904], [0.11, 3.941, 9.851], [0.856, 1.724, 8.113], [3.43, 5.409, 6.396], [0.351, 9.345, 2.86], [8.956, 7.802, 1.842], [3.882, 3.293, 1.84], [3.017, 8.63, 1.313], [2.238, 1.397, 3.486], [9.973, 1.381, 2.143], [5.55, 5.546, 0.791], [9.64, 1.134, 4.909], [5.922, 6.279, 5.329], [0.861, 6.504, 0.31], [3.007, 8.858, 3.789], [3.629, 3.955, 4.055], [4.457, 0.516, 6.825], [3.163, 6.014, 1.449], [6.573, 1.935, 3.829], [3.953, 8.098, 6.325], [9.063, 3.849, 3.203], [6.681, 0.009, 8.836], [7.466, 2.917, 1.416], [9.448, 9.739, 7.435], [3.246, 1.15, 8.945], [7.294, 5.281, 7.375], [3.299, 6.611, 8.877]], "Ti": [[9.406, 9.743, 1.332], [7.58, 6.375, 5.711], [4.453, 4.979, 2.567], [7.241, 3.459, 6.946], [6.525, 0.297, 2.94], [9.825, 7.676, 3.614], [3.467, 0.086, 2.59], [7.199, 1.795, 10.12], [3.681, 2.485, 0.206], [6.495, 5.172, 9.204], [8.468, 10.05, 5.545], [9.614, 4.004, 5.134], [2.483, 1.228, 7.269]]}}, "run_times": ["melt and quench on the learned potential PET-MAD-S 1.6 (with VASP's single points, to correct its pressure), 6 runs (96 to 101 atoms): 5,186 to 7,760 s each on 4 vCPUs (AMD EPYC, Intel Xeon).", "r²SCAN+rVV10 relaxation in VASP, 6 runs (96 to 101 atoms): 237 to 1,287 s each on 16 vCPUs (AMD EPYC, Intel Xeon).", "r²SCAN response to a field in VASP, 4 runs (99 to 101 atoms): 1,032 to 1,773 s each on 16 vCPUs (AMD EPYC, Intel Xeon).", "r²SCAN+rVV10 force constants in VASP, 4 runs (99 to 101 atoms): 838 to 1,122 s each on 16 vCPUs (AMD EPYC, Intel Xeon).", "r²SCAN+rVV10 elastic constants in VASP, 6 runs (96 to 101 atoms): 848 to 3,186 s each on 16 vCPUs (AMD EPYC, Intel Xeon).", "HSE06 levels in VASP, 4 runs (99 to 101 atoms): 119 to 314 s each on 16 vCPUs (AMD EPYC).", "r²SCAN optical spectrum in VASP, 4 runs (99 to 101 atoms): 516 to 871 s each on 16 vCPUs (AMD EPYC, Intel Xeon)."]}